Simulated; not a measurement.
{"formula": "C9H4CoN2O4", "space_group": "P2_1/c", "property": "band gap", "method": {"name": "HSE06, without phonons or spin–orbit coupling", "program": "dft", "known_error": "In our tests on 44 magnetic insulators of 3d metals, HSE06 missed the measured gap, mostly an edge of absorption, by 0.7 eV on average, and was usually too wide."}, "notes": ["Excitations within a partly filled d shell can absorb light far below this gap.", "Coordinates of k are in the reciprocal axes of the conventional cell.", "The remaining notes are on the crystal's structure and ground state.", "r²SCAN+rVV10 can choose the wrong magnetic order, or give one to a crystal that really has none."], "structure": {"cell": {"a": 9.899, "b": 5.936, "c": 15.555, "beta": 122.48}, "sites": [["Co", "4e", 0.0808, 0.2217, 0.3273], ["C", "4e", 0.1287, 0.5926, 0.4681], ["C", "4e", 0.1854, 0.052, 0.7029], ["C", "4e", 0.2524, 0.6196, 0.8058], ["C", "4e", 0.3487, 0.0984, 0.04], ["C", "4e", 0.3503, 0.5028, 0.2901], ["C", "4e", 0.3788, 0.6019, 0.5964], ["C", "4e", 0.3803, 0.7074, 0.3439], ["C", "4e", 0.4693, 0.243, 0.5714], ["C", "4e", 0.472, 0.1525, 0.8179], ["O", "4e", 0.071, 0.0591, 0.7218], ["O", "4e", 0.1381, 0.6223, 0.7135], ["O", "4e", 0.1609, 0.0936, 0.6182], ["O", "4e", 0.2666, 0.0286, 0.3688], ["N", "4e", 0.1898, 0.098, 0.9591], ["N", "4e", 0.2364, 0.7172, 0.548], ["H", "4e", 0.0066, 0.6465, 0.4181], ["H", "4e", 0.2126, 0.6324, 0.0701], ["H", "4e", 0.4467, 0.084, 0.5323], ["H", "4e", 0.4497, 0.1921, 0.2757]], "relaxed_in": "r²SCAN+rVV10", "starting_structure": "a measured one from the Crystallography Open Database"}, "values": {"band_gap_eV": 4.06, "gap_type": "indirect", "valence_top_at": "Γ", "conduction_bottom_at": "zone-boundary point k = (0, 0.5, 0)", "least_direct_gap_eV": 4.21, "least_direct_gap_at": "Γ"}, "ground_state": {"method": "r²SCAN+rVV10", "program": "dft", "energy_above_hull_meV_per_atom": 174, "band_gap_eV": 1.83, "magnetic_order": "antiferromagnetic"}, "run_times": {"this_property": ["HSE06 single point with band energies (80 atoms, 12 k-points, bands at 7 k-points, spin-polarised): 3.0 min on 32 vCPUs (AMD EPYC)."]}}